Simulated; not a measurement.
{"formula": "SrSn3Se4", "space_group": "Pm", "property": "spin–orbit splittings at the band edges", "method": {"name": "r²SCAN with spin–orbit coupling", "program": "dft", "known_error": "In our tests on 11 semiconductors with no atom heavier than tellurium, r²SCAN's split-off energies were typically 5% under the measured ones (in Carrier and Wei, arXiv:cond-mat/0403409), while its gaps are usually too narrow, and its spin splittings have had only one test against measurement (Sakano et al., arXiv:1205.3005)."}, "notes": ["The bands, and so the gap, were made self-consistent with spin–orbit coupling, with no atom moved.", "Coordinates of k are in the reciprocal axes of the conventional cell."], "caution": "The crystal's structure or ground state is in some doubt; see the notes after the results.", "structure": {"cell": {"a": 4.446, "b": 4.222, "c": 11.818, "beta": 91.96}, "sites": [["Sr", "1a", 0, 0, 0], ["Sn", "1a", 0.2247, 0, 0.5064], ["Sn", "1b", 0.5238, 0.5, 0.7308], ["Sn", "1b", 0.7349, 0.5, 0.2398], ["Se", "1a", 0.3324, 0, 0.2499], ["Se", "1a", 0.9318, 0, 0.7358], ["Se", "1b", 0.4928, 0.5, 0.9598], ["Se", "1b", 0.8277, 0.5, 0.4642]], "relaxed_in": "r²SCAN+rVV10", "starting_structure": "a calculated one from the Open Quantum Materials Database"}, "values": {"r²SCAN_gap_without_the_coupling_eV": 0.74, "r²SCAN_gap_with_the_coupling_eV": 0.69, "valence_top_at": "near k = (0.49, 0, 0.04)", "conduction_bottom_at": "near k = (0, 0.39, 0)", "valence_spin_splitting_meV": 13, "valence_spin_splitting_coefficient_α_eV_Å": 0.51, "conduction_spin_splitting_meV": 71}, "ground_state": {"method": "r²SCAN+rVV10", "program": "dft", "energy_above_hull_meV_per_atom": 31, "magnetic_order": "none"}, "notes_on_the_results": {"notes": ["Without the coupling, neither edge is a threefold level that lies clear of the other bands, so no split-off energy is given.", "Spins at the valence edge: the band's two branches lie 13 meV apart. The edge lies 0.023 Å⁻¹ from the zone-boundary point k = (0.5, 0, 0), where time reversal makes them meet, and 3.7 meV higher than the band there. Near that point they part by 2αk, with a linear coefficient α of 0.51 eV Å roughly across [1 0 1] and next to nothing along it. The edge's offset is partly in a direction with less splitting, and parts the levels only as 0.013 Å⁻¹ would at the largest α. The spins mix Rashba's pattern with Dresselhaus's. Their component along any one axis makes up at most 53% of their squared length, with each direction of k weighted by its splitting squared. Rashba's pattern makes up 72% of the spins' squared length, with the same weights.", "Spins at the conduction edge: the band's two branches lie 71 meV apart. The edge lies 0.171 Å⁻¹ from the zone-boundary point k = (0, 0.5, 0), where time reversal makes them meet, and 188 meV lower than the band there. That is more than the splitting, so the edge has been moved by something else, and no linear coefficient describes it. Close to that point the band's branches part by 2αk, with α of 0.75 eV Å along [0 1 0], 0.15 roughly along [3 0 1], and next to nothing at right angles to both, which doesn't count as the edge's.", "The remaining notes are on the crystal's structure and ground state.", "At its size, the gap in r²SCAN+rVV10 is typically 20 to 40% too narrow, by our tests, and can be under half the real one."]}, "run_times": {"this_property": ["r²SCAN single point, 2 runs (8 atoms): 11 s (50 k-points) and 24 s (196 k-points) on 4 vCPUs (Intel Xeon 6975P-C).", "r²SCAN single point with band energies, 3 runs (8 atoms, 100 k-points): from 18 s (bands at 8 k-points) to 64 s (bands at 178 k-points) on 4 vCPUs (Intel Xeon), summing to 1.9 min.", "r²SCAN+SOC single point with band energies (8 atoms, 72 k-points, with a search for the band edges over many further k-points): 54 s on 16 vCPUs (AMD EPYC).", "Together these used 25 vCPU-minutes."]}}